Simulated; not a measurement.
{"property": "capture of carriers at a defect's level", "host": "silicon", "formula": "Si", "space_group": "Fd-3m", "defect": "Al on a site of Si next to Au on a site of Si", "symbol": "Al_Si–Au_Si", "level": "(0/-1)", "series": ["Capture at the levels of Al_Si–Au_Si in silicon", "Capture at the (0/-1) level of Al_Si in silicon, alone and with a neighbouring defect", "Capture at the (0/-1) level of Au_Si in silicon, alone and with a neighbouring defect"], "method": "Every value is calculated by DFT, and not measured, in our plane-wave PAW DFT code. Each is under its method's name: the screened hybrid HSE06; DD-r²SCAN, which is r²SCAN with a share of 1/ε∞ = 0.089 of unscreened exact exchange; the middle-range hybrid HISS; or plain r²SCAN, whose gap is too narrow. The cell has 216 sites, on r²SCAN's lattice, with a shifted 2×2×2 k-mesh and smooth cutoffs centred on 330 eV (HSE06 and HISS) and 420 eV (DD-r²SCAN and r²SCAN). Each charge's start came from a search of many sites, shapes and spins in r²SCAN and HSE06, on an earlier build. HSE06 relaxed those starts. To find two states that a downhill path joins, one charge's structure is then given the other charge and relaxed. Each method relaxed both states at those spins, and followed each along the line through the minima, with closed shells kept unpolarised. Lower electronic states were searched for at both minima's structures, and not at the other points. The points take a looser SCF tolerance than the default, which moved a test's energy by under 0.2 meV. Where the carrier leaves its orbital on the defect, the difference of the two curves is extended as a straight line. Levels have Kumagai and Oba's correction (Phys. Rev. B 89, 195205), and count from that method's own band edges. Cross-sections follow Alkauskas, Yan and Van de Walle (Phys. Rev. B 90, 075202), on each method's anharmonic curves. All take HSE06's electron–phonon coupling with the bands within 26 meV of the edge, uncorrected for the cell's charge, and a point charge's Sommerfeld factor at HSE06's harmonic mean mass. That analysis is by our own code. There is no spin–orbit coupling, dispersion term, vibrational entropy or narrowing of the gap by vibrations.", "lab_check": {"result": "This kind missed most of the marks that were set before it was compared with measurements. Only its levels passed. The figures are HSE06's, mostly for Si, Ge and GaN, and no gate oxide or silicon nitride was checked.", "levels": "Passed in HSE06 and DD-r²SCAN, and missed in the other two. 55 of 57 were found, and missed by 0.13 eV on average (10% of the gap), and by up to 0.67. DD-r²SCAN's missed by 0.13, HISS's by 0.18 and r²SCAN's by 0.28. Differences within a host missed by 0.14 eV, which is 90% of their mean size, though those over 0.2 eV had the right sign in 93% of pairs. The only three in oxides (Ga₂O₃ and ZnO) were all about 0.4 eV too shallow (34 to 71% of their depth). HSE06's gaps of GaN and AlN are 8% too narrow, and the other hybrids' 5 to 16% too wide. Oxides' gaps may be further off.", "relaxation_energies": "Missed. 20 were too large by 0.17 eV on average (53% of the measured mean), as an offset and not a factor, and the other hybrids' were larger still. In GaN about 0.07 eV of that comes from how the measured ones are defined. Changes within a host were good to 28%, and those over 0.1 eV had the right sign in 96% of pairs. Ten phonon energies were 37% too low, largely as they leave out the ions beyond the cell.", "light": "Missed. All 16 energies were too low, by 0.45 eV on average (17%; DD-r²SCAN's missed by 12% and HISS's by 11%) and by up to 1.3 in ZnO, though changes over 0.2 eV within a host all had the right sign. Ten widths in GaN were within 11% on average, but their order was unreliable.", "cross_sections": "Missed badly. 30 of 44 got a value. The 16 that release under three times their relaxation energy were off by a median factor of 10, and by up to 10⁵. The other 14 were off by a median factor of about 6,000, and by up to 10¹⁰ or more, nearly all too low, as were all 7 at attractive centres.", "barriers": "Missed. The cross-sections' own had a value for only 11, which missed by 0.02 eV on average, or as much as their size. Of the 16 classical barriers on the curves, 8 were under 0.1 eV, and the rest were 0.12 to 2.3 eV. So a high barrier or a small cross-section here doesn't show that the real capture is slow."}, "known_error": "A random sample, of 69 levels of 25 defects, was repeated in HSE06 in a cell about twice as large, at one k-point. In gaps over 2 eV the levels moved by 0.3% of the gap on average, the relaxation energies by 1.5% of their mean and the barriers by 5% of theirs. In narrower gaps those were 1.3%, 7% and 27%, the last mostly in a few cases. Cross-sections typically moved under twofold, but at worst by over 10⁵ (in Ge). By the later, fuller set of those repeats, about one in nine distances between the minima, and one in seven Huang–Rhys factors, moved by 10% or more. Searching 26 crossings in all coordinates changed their barriers by about 20% of their mean, and lowered 5 by over 0.1 eV. In a small cell, VASP's HSE06 repeated 172 sums of the two relaxation energies to 0.3% of their mean in the wider gaps, and to 0.5% in the narrower. In one more it ended in another electronic state, and was 55% higher. A barrier that rests on an extended curve is rough. Searching 61 defects again, with three times the random moves, found a lower state at 7 of their 183 stable charges (4%).", "definitions": "Q is the mass-weighted distance along the straight line from the higher charge's minimum (x = 0) to the lower's (x = 1). A charge's relaxation energy is its energy at the other's structure above its own minimum. Its phonon energy is from the cell's curvature along Q about that minimum, and its Huang–Rhys factor counts the phonons in its relaxation. A barrier on the curves is the least classical energy at which the two states meet, with the carrier at its band's edge. Tunnelling or a crossing off the line can make a real activation energy far lower, and a repulsive centre's field adds to it. Marcus's is (released − λ)²/4λ, for the mean relaxation energy λ, where the two are within twofold. A capture is inverted if it releases more than the final charge's relaxation energy. Light's energies are vertical ones, between the level and that band's edge. They're given where they lie in the gap and both charges keep the carrier on the defect, and don't show that it glows. A width is at half height, for a Gaussian. It takes one vibration along the line for all those in the cell, and so is narrower than they would give wherever soft and stiff ones both take part. A cross-section is for direct capture by many phonons alone, into one final structure, and is the coefficient over √(3kT/m), with the density-of-states mass. It leaves out capture through excited or hydrogen-like states, other vibrations, Auger capture and light, so a real one can be far larger. The carrier is taken to be in its band, though many oxides trap holes by themselves. A host's atom between the sites, with an empty site beside it, has sometimes just swung aside by about 1 Å, with its bonds whole. A small v is a vacancy.", "notes_with_values_in_HSE06_unless_they_name_another_method": ["Some of these results are doubtful; see the notes after them."], "band_gap_eV": {"HSE06": 1.14, "DD-r²SCAN": 1.15, "HISS": 1.42, "r²SCAN": 0.77}, "level_above_valence_band_eV": {"HSE06": 0.58, "DD-r²SCAN": 0.58, "HISS": 0.73, "r²SCAN": 0.42}, "distance_between_the_minima_u½Å": {"HSE06": 2.35, "DD-r²SCAN": 2.22, "HISS": 2.34, "r²SCAN": 2.1}, "longest_move_of_an_atom_Å": {"HSE06": 0.12, "DD-r²SCAN": 0.12, "HISS": 0.12, "r²SCAN": 0.11}, "states": [{"charge": 0, "net_spin_μB": 2, "structure_in_HSE06": "One Al lies on a 4-fold site of Si, with 3 Si at 2.43 Å and 1 Au at 2.56 Å. One Au lies on a 4-fold site of Si, with 3 Si at 2.42 Å and 1 Al at 2.56 Å. Those two atoms are 2.56 Å apart.", "relaxation_energy_eV": {"HSE06": 0.14, "DD-r²SCAN": 0.13, "HISS": 0.17, "r²SCAN": 0.11}, "phonon_energy_meV": {"HSE06": 15, "DD-r²SCAN": 15, "HISS": 16, "r²SCAN": 15}, "Huang_Rhys_factor": {"HSE06": 9.4, "DD-r²SCAN": 8.6, "HISS": 10.0, "r²SCAN": 7.4}}, {"charge": -1, "net_spin_μB": 1, "structure_in_HSE06": "One Al lies on a 4-fold site of Si, with 3 Si at 2.43 to 2.44 Å and 1 Au at 2.53 Å. One Au lies 0.31 Å from a 4-fold site of Si, with 3 Si at 2.37 to 2.43 Å and 1 Al at 2.53 Å. Those two atoms are 2.53 Å apart.", "relaxation_energy_eV": {"HSE06": 0.14, "DD-r²SCAN": 0.13, "HISS": 0.16, "r²SCAN": 0.09}, "phonon_energy_meV": {"HSE06": 15, "DD-r²SCAN": 15, "HISS": 16, "r²SCAN": 15}, "Huang_Rhys_factor": {"HSE06": 9.6, "DD-r²SCAN": 8.8, "HISS": 10.0, "r²SCAN": 5.9}}], "electron_capture": {"reaction": "Al_Si–Au_Si(0) + e⁻ → Al_Si–Au_Si(-1)", "centre": "neutral", "energy_released_eV": {"HSE06": 0.56, "DD-r²SCAN": 0.57, "HISS": 0.69, "r²SCAN": 0.36}, "barrier_rests_on_an_extended_curve_in": "HSE06, DD-r²SCAN, HISS and r²SCAN", "barrier_on_the_curves_eV": {"HSE06": 0.33, "DD-r²SCAN": 0.37, "HISS": 0.44}, "Marcus's_barrier_eV": {"HSE06": 0.32, "DD-r²SCAN": 0.36, "HISS": 0.41, "r²SCAN": 0.17}, "emitted_light_eV": {"HSE06": 0.42, "DD-r²SCAN": 0.43, "HISS": 0.52, "r²SCAN": 0.27}, "its_width_at_0_K_eV": {"HSE06": 0.11, "DD-r²SCAN": 0.1, "HISS": 0.12, "r²SCAN": 0.06}, "absorbed_light_that_frees_the_carrier_eV": {"HSE06": 0.7, "DD-r²SCAN": 0.7, "HISS": 0.85, "r²SCAN": 0.46}, "doubts_on_the_cross_section": "In HSE06 the capture releases over three times its relaxation energy, where one vibration gives far too little, and other routes usually take over.", "direct_multiphonon_cross_section_at_300_K_cm²": {"HSE06": 6.1e-21, "DD-r²SCAN": 2.2e-21, "HISS": 2.7e-22}, "its_range_among_the_hybrids_in_decades": 1.4, "in_HSE06": {"coupling_eV_per_u½Å": 0.0013, "coupling_taken_at": "Al_Si–Au_Si(-1)", "Sommerfeld_factor_at_300_K": 1.0, "coefficient_at_300_K_cm³_per_s": 1.3e-13, "cross_section_cm²": {"150 K": 1.9e-23, "450 K": 1e-19}, "its_activation_energy_near_300_K_eV": 0.2}}, "hole_capture": {"reaction": "Al_Si–Au_Si(-1) + h⁺ → Al_Si–Au_Si(0)", "centre": "attractive", "energy_released_eV": {"HSE06": 0.58, "DD-r²SCAN": 0.58, "HISS": 0.73, "r²SCAN": 0.42}, "barrier_rests_on_an_extended_curve_in": "HSE06, DD-r²SCAN, HISS and r²SCAN", "barrier_on_the_curves_eV": {"HSE06": 0.38, "DD-r²SCAN": 0.44, "HISS": 0.73, "r²SCAN": 0.25}, "Marcus's_barrier_eV": {"HSE06": 0.34, "DD-r²SCAN": 0.38, "HISS": 0.49, "r²SCAN": 0.26}, "emitted_light_eV": {"HSE06": 0.44, "DD-r²SCAN": 0.45, "HISS": 0.57, "r²SCAN": 0.31}, "its_width_at_0_K_eV": {"HSE06": 0.1, "DD-r²SCAN": 0.1, "HISS": 0.12, "r²SCAN": 0.09}, "absorbed_light_that_frees_the_carrier_eV": {"HSE06": 0.72, "DD-r²SCAN": 0.71, "HISS": 0.9, "r²SCAN": 0.5}, "doubts_on_the_cross_section": "In HSE06 the capture releases over three times its relaxation energy, where one vibration gives far too little, and other routes usually take over. The coupling is that of one of several orbitals of nearly the same energy, so the carrier's own may differ. An attractive centre often captures much faster through its hydrogen-like states.", "direct_multiphonon_cross_section_at_300_K_cm²": {"HSE06": 3.8e-18, "DD-r²SCAN": 8.6e-19, "HISS": 7e-22, "r²SCAN": 1.9e-16}, "its_range_among_the_hybrids_in_decades": 3.7, "in_HSE06": {"coupling_eV_per_u½Å": 0.019, "coupling_taken_at": "Al_Si–Au_Si(0)", "Sommerfeld_factor_at_300_K": 6.9, "coefficient_at_300_K_cm³_per_s": 5.9e-11, "cross_section_cm²": {"150 K": 9.4e-21, "450 K": 7.5e-17}, "its_activation_energy_near_300_K_eV": 0.21}}, "agreement_between_methods": {"the_level_lies": {"in the gap's upper half": "HSE06, DD-r²SCAN, HISS and r²SCAN"}, "the_electron's_capture_is": {"inverted": "HSE06, DD-r²SCAN, HISS and r²SCAN"}, "the_hole's_capture_is": {"inverted": "HSE06, DD-r²SCAN, HISS and r²SCAN"}, "range_of_λ_among_the_hybrids_as_percent_of_its_mean": 23}, "atoms_in_HSE06": {"orbital_that_takes_the_carrier": "By Löwdin's projections at x = 0.5 and one k-point, which can make like atoms differ, it has 22% on Si1 (mostly p), 22% on Si2 (mostly p) and 8% on Au1 (mostly d), and 14% on the half of the atoms that is furthest from the defect.", "bonds_and_near_distances_that_change_most_Å_from_0_to_-1": ["Si1–Au1 2.420 → 2.367", "Si2–Au1 2.420 → 2.367", "Si1–Si8 2.339 → 2.305", "Si7–Si2 2.339 → 2.305", "Al1–Au1 2.559 → 2.531", "Si9–Si8 2.354 → 2.327"], "columns": "atom | place at x = 0, in Å from the defect's middle | move to x = 1, in Å | moments at x = 0 and 1, in μB", "nearest_atoms": ["Al1 | 0.74 -0.74 0.74 | -0.04 0.05 -0.05 | 0.04 0.02", "Au1 | -0.74 0.74 -0.74 | 0.02 -0.02 -0.12 | 0.36 0.20", "Si1 | -2.01 -0.88 -2.01 | -0.05 -0.03 0.08 | 0.21 0.06", "Si2 | 0.88 2.01 -2.01 | 0.03 0.05 0.09 | 0.21 0.06", "Si3 | -2.01 2.01 0.88 | 0.05 -0.05 -0.06 | 0.21 0.20", "Si4 | 2.13 0.69 2.13 | -0.01 -0.01 -0.02 | 0.03 0.01", "Si5 | -0.69 -2.13 2.13 | 0.01 0.01 -0.02 | 0.03 0.01", "Si6 | 2.13 -2.13 -0.69 | -0.01 0.01 0.01 | 0.03 0.03", "Si7 | 2.16 3.35 -0.59 | 0.06 0.06 0.00 | 0.04 0.00", "Si8 | -3.35 -2.16 -0.59 | -0.06 -0.06 0.00 | 0.04 0.00", "Si9 | -4.71 -3.50 -1.97 | -0.04 -0.04 0.00 | 0.03 0.00"]}, "curves_in_HSE06": {"columns": "x | Q in u½Å | the cell's energy in eV above its own minimum, of Al_Si–Au_Si(0) | of Al_Si–Au_Si(-1). Brackets mark a point that the curve leaves out, as one charge's electrons are changing their state there or before it, and a dash one that wasn't obtained.", "points": ["-4.27 | -10.02 | 2.570 | –", "-3.07 | -7.22 | 1.384 | –", "-2.00 | -4.70 | 0.597 | –", "-0.98 | -2.31 | 0.145 | (0.259)", "0.00 | 0.00 | 0.000 | 0.141", "0.25 | 0.59 | 0.009 | 0.080", "0.50 | 1.17 | 0.036 | 0.035", "0.75 | 1.76 | 0.080 | 0.009", "1.00 | 2.35 | 0.141 | 0.000", "1.98 | 4.65 | (0.518) | 0.142", "3.02 | 7.08 | (1.115) | 0.603", "4.07 | 9.55 | (1.950) | 1.402", "5.17 | 12.13 | – | 2.596"]}, "host_crystal": {"primitive_cell_Å": ["0.0000 2.7221 -2.7221", "-2.7221 -2.7221 0.0000", "0.0000 2.7221 2.7221"], "supercell_matrix": [[-3, -6, -3], [-3, 0, 3], [-3, 0, -3]], "nearest_image_Å": 16.3, "means_over_directions_in_HSE06": {"optical_permittivity": 11.22, "static_permittivity": 11.2}, "masses_of_one_band_and_valley_in_HSE06": {"electron": {"density_of_states": 0.32, "harmonic_mean": 0.26}, "hole": {"density_of_states": 0.57, "harmonic_mean": 0.22}}}, "notes_on_the_results": {"notes_with_values_in_HSE06_unless_they_name_another_method": ["Al_Si–Au_Si(0) has parallel spins that are shared among several atoms, which a hybrid's single determinant may favour too much.", "In the search for starts Al_Si–Au_Si(0) had another spin within 0.1 eV, so its spin is undecided.", "At the other charge's structure Al_Si–Au_Si(0) has a lower electronic state than the one whose values are given: by 0.05 eV in r²SCAN (net spin 0.5 μB)."]}, "run_times": ["HSE06 relaxation and search for lower electronic states in our DFT code, 3 runs (216 atoms): 36 to 64 s each on one H100.", "HSE06 in our DFT code: both charges' relaxations, the points of both curves, and the searches for lower electronic states (216 atoms): 395 s on one H100.", "HSE06 relaxation of the perfect supercell, and band edges in the primitive cell, in our DFT code (216 atoms): 14 s on one H100.", "HSE06 electron–phonon couplings with the band edges in our DFT code (216 atoms): 341 s on one H100.", "DD-r²SCAN in our DFT code: both charges' relaxations, the points of both curves, and the searches for lower electronic states (216 atoms): 698 s on one H100.", "DD-r²SCAN relaxation of the perfect supercell, and band edges in the primitive cell, in our DFT code (216 atoms): 18 s on one H100.", "HISS in our DFT code: both charges' relaxations, the points of both curves, and the searches for lower electronic states (216 atoms): 424 s on one H100.", "HISS relaxation of the perfect supercell, and band edges in the primitive cell, in our DFT code (216 atoms): 37 s on one H200.", "r²SCAN in our DFT code: both charges' relaxations, the points of both curves, and the searches for lower electronic states (216 atoms): 5,049 s on 32 vCPUs (Intel Xeon).", "r²SCAN relaxation of the perfect supercell, and band edges in the primitive cell, in our DFT code (216 atoms): 38 s on 32 vCPUs (AMD EPYC)."]}